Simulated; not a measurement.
{"film": "amorphous In–Ga–Zn oxide (In:Ga:Zn = 2:1:1)", "defect": "one added H", "method": "Plane-wave PAW DFT in VASP 6.6.1, with the potentials In_d, Ga_d_GW, Zn, O and H, at 450 eV, in a periodic amorphous cell of about 72 metal atoms, made self-consistent at the one k-point (¼, ¼, ¼). Each run begins with a rough one in PBEsol, which in a charged cell gives a BRMIX warning, as it starts from neutral atoms. Every run is a single point at a structure that r²SCAN relaxed in our DFT code, in a cell that a learned potential had quenched. A defect's structure is a minimum from a search about one site. It needn't be the lowest there, nor its charge the stable one. The cell has one defect for about 100 O, and a uniform background cancels any charge. Its O are matched to the perfect film's by the least movement, which also names any vacant site, and a distance from the defect is from the nearest of that site and its H. r²SCAN and LAK are meta-GGAs, and HSE06 is a screened hybrid. A quadrupole coupling, as NMR sees it, is C_Q = eQV_zz/h, where V_zz is the largest principal value in size of the electric field gradient at the nucleus, with the atoms at rest and no spin. η is that tensor's asymmetry, from 0 to 1, and near 1 the sign of C_Q means little. Q is 2.85783 for ²H, −25.58 for ¹⁷O, 772 for ¹¹⁵In, 107 for ⁷¹Ga and 122 for ⁶⁷Zn, in mb (Pyykkö, Mol. Phys. 116, 1328, 2018), the last good to 8%. The cores are frozen, so their polarisation is left out. The atoms described are any H, any hydroxyl's O, the nearest metal to any H on metal and, where electrons are trapped, the nearby metal or pair of metals whose spheres gain most s electrons in r²SCAN. Beside an H, those must also match the metals that hold the electrons in our DFT code. If that leaves no O or no metal, the most changed one is added, which is that within 4 Å whose 1s level the defect moves most, up or down. In, Ga and Zn count as bonded to O within 2.65, 2.35 and 2.5 Å, and to H within 2.45, 2.2 and 2.25, and H to O within 1.3.", "film's_making": "The film is modelled by 8 cubic, periodic and stoichiometric cells of 171 atoms, with no surface and no hydrogen of their own. A learned potential cooled each from a melt, at 10 K/ps from 1,900 to 700 K, at no pressure. r²SCAN relaxed the cells to zero pressure, though a cube keeps a shear stress of about 1 GPa, and aged them: it put a vacancy (neutral, and +2) or a proton at each O, or a hydride beside each metal atom, relaxed, undid that and relaxed again, and kept any form that was over 0.04 eV lower with no O–O or metal–metal bond. A wider search can still find lower ones. A sputtered or ALD film isn't made so, and its structure may differ.", "known_errors": "Against PySCF's r²SCAN with all electrons in 11 small molecules, the gradients at In, Ga and Zn were on average 10 to 12% too small with the usual potentials, and 2 to 4% with semicore ones, which free the next s and p shells. With either they were about 4% too small at O, and 3% too large at H. In four cells of amorphous InGaZnO₄, semicore potentials raised In's by 10%, Ga's by 9% and Zn's by 4%. No value here is corrected for that. In five defects' cells with the usual potentials, a cutoff of 600 eV or four k-points moved an element's in r²SCAN by under 1% on average. No larger cell was tried, and no second code has repeated a film.", "lab_check": "Against seven measured couplings of Zn, Ga and O in crystalline oxides and hydroxides, r²SCAN's median miss was 20%, which misses our bar of 15%, LAK's 20% and HSE06's 18%. r²SCAN's were 20 to 26% too small at three Ga, 43% at the one Zn, and up to 17% too large at three O. With semicore potentials, which we tried afterwards, its median miss was 18%. We found none at In or H, or in a film.", "series": "Quadrupole couplings: added H atoms in amorphous In–Ga–Zn oxide (In:Ga:Zn = 2:1:1)", "cell": {"name": "cell 2, site 155", "atoms_with_no_defect": "In36 Ga18 Zn18 O99", "side_Å": 13.01, "film's_density_g/cm³": 6.1}, "charge": "−1", "hydrogen_is": "a hydroxyl", "atoms_within_4_Å_of_the_defect_or_described_below,_by_their_numbers_in_this_cell,_xyz_in_Å": "H 171: 0.00 0.00 0.00; O 76: -0.41 0.86 0.16; O 127: -0.25 -2.01 -1.55; O 167: 1.70 0.18 -1.96; In 8: -0.68 1.03 2.38; O 110: 2.37 0.26 1.30; In 23: 0.85 2.12 -1.57; In 9: -2.17 1.31 -1.34; Ga 51: 0.19 -0.68 -2.85; Ga 46: 0.24 -2.94 0.00; O 155: -0.76 -2.51 1.54; O 113: -0.66 1.03 -2.81; O 103: 1.95 -2.39 0.45; In 7: 3.06 -0.68 -0.50; O 158: -3.21 -0.19 -0.19; In 15: -2.70 -1.75 1.07; O 151: 0.64 -0.26 3.32; Zn 70: 2.14 -1.40 2.31; O 125: -2.12 -0.51 2.84; O 85: -0.93 3.30 -1.20; O 164: -1.25 2.95 2.04; O 147: -2.51 -2.94 -0.67; In 4: 2.91 3.86 -1.16", "about_this_form": ["A wider search in r²SCAN has since found a lower form at this site and charge.", "Its H is bonded as at charge +1, and metals nearby trap the two further electrons. Except in Ga-rich films with no In, such forms nearly always lie over their site's form at +1 in HSE06, even with the Fermi level at the conduction edge.", "The film doesn't go back once this defect is undone, so its changes include a lasting rearrangement."], "nuclei": [{"nucleus": "²H of atom 171", "is": "a hydroxyl's H", "neighbours_(and_how_many_O_each_metal_has)": "nearest O at 0.968 and 2.55 Å; its O has In at 2.24 Å (5 O), In at 2.35 Å (6 O), In at 2.48 Å (4 O)", "C_Q_MHz": {"r²SCAN": 0.3, "LAK": 0.301, "HSE06": 0.301}, "η": {"r²SCAN": 0.05, "LAK": 0.05, "HSE06": 0.05}}, {"nucleus": "¹⁷O of atom 76", "is": "a hydroxyl's O", "neighbours_(and_how_many_O_each_metal_has)": "In at 2.24 Å (5 O), In at 2.35 Å (6 O), In at 2.48 Å (4 O); H at 0.968 Å", "from_the_defect_Å": 0.97, "in_the_perfect_film": "In at 2.07 Å (5 O), In at 2.15 Å (6 O), In at 2.17 Å (5 O)", "moved_from_there_Å": 0.57, "in_the_perfect_film_in_r²SCAN": {"C_Q_MHz": 4.04, "η": 0.76}, "C_Q_MHz": {"r²SCAN": -6.23, "LAK": -6.55, "HSE06": -6.18}, "η": {"r²SCAN": 0.68, "LAK": 0.6, "HSE06": 0.73}}, {"nucleus": "¹¹⁵In of atom 23", "is": "a metal with a share of the trapped electrons", "neighbours": "O at 2.16, 2.16, 2.24 and 2.48 Å; nearest metal In at 2.73 Å", "from_the_defect_Å": 2.77, "in_the_perfect_film": "O at 2.06, 2.07, 2.07, 2.20 and 2.36 Å; nearest metal Zn at 2.92 Å", "moved_from_there_Å": 0.9, "s_electrons_gained_in_r²SCAN": 0.14, "in_the_perfect_film_in_r²SCAN": {"C_Q_MHz": 245, "η": 0.52}, "C_Q_MHz": {"r²SCAN": 519, "LAK": 519, "HSE06": 541}, "η": {"r²SCAN": 0.37, "LAK": 0.41, "HSE06": 0.39}}, {"nucleus": "¹¹⁵In of atom 4", "is": "a metal with a share of the trapped electrons", "neighbours": "O at 2.12, 2.12, 2.13 and 2.58 Å; nearest metal In at 2.73 Å", "from_the_defect_Å": 4.97, "in_the_perfect_film": "O at 2.11, 2.11, 2.15, 2.18 and 2.24 Å; nearest metal Zn at 2.95 Å", "moved_from_there_Å": 0.62, "s_electrons_gained_in_r²SCAN": 0.1, "in_the_perfect_film_in_r²SCAN": {"C_Q_MHz": -168, "η": 0.78}, "C_Q_MHz": {"r²SCAN": -146, "LAK": -161, "HSE06": -160}, "η": {"r²SCAN": 0.79, "LAK": 0.7, "HSE06": 0.73}}], "other_atoms_within_4_Å": {"columns": "the atom (and its neighbours), its distance from the defect in Å, C_Q in MHz in the perfect film in r²SCAN, the same here in r²SCAN, LAK and HSE06, and η here in r²SCAN", "rows": ["O 127 (Ga3) 2.55 4.89 4.54 4.25 4.76 0.96", "O 167 (In2GaZn) 2.60 2.58 -1.25 -1.21 -1.39 0.65", "In 8 (5 O, was 6 O) 2.68 -246 -350 -348 -374 0.39", "O 110 (InGaZn, was In2GaZn) 2.71 -2.62 -4.16 -3.94 -4.26 0.60", "In 9 (6 O, was 5 O) 2.87 -171 -247 -246 -260 0.90", "Ga 51 (5 O) 2.94 11.4 11.9 11.8 12.1 0.27", "Ga 46 (4 O) 2.95 21.1 12.9 13.0 13.5 0.74", "O 155 (In2GaZn) 3.04 -3.15 -3.20 -3.04 -3.33 0.52", "O 113 (In3Ga) 3.07 -2.65 -1.91 -1.81 -1.97 0.77", "O 103 (In2GaZn, was InGaZn) 3.11 4.68 -2.40 -2.27 -2.51 0.69", "In 7 (6 O, was 5 O) 3.17 139 -91 -89 -96 0.76", "O 158 (In3Zn) 3.22 -1.50 1.50 1.36 1.66 0.87", "In 15 (6 O) 3.39 200 -154 -153 -161 0.99", "O 151 (In3Zn) 3.39 2.07 2.96 2.84 3.06 0.43", "Zn 70 (5 O, was 4 O) 3.45 24.3 -21.8 -22.2 -22.6 0.75", "O 125 (In3Ga) 3.58 -1.65 1.96 1.93 1.98 0.27", "O 85 (In3Zn, was In2Zn) 3.63 2.10 2.89 2.83 3.00 0.93", "O 164 (InZn2) 3.80 2.63 -3.91 -3.69 -4.12 0.92", "O 147 (In2Ga) 3.93 3.57 3.52 3.31 3.68 0.70"]}, "run_times": ["r²SCAN ground state, with core levels and field gradients, in VASP, 2 runs (171 to 172 atoms): 487 to 790 s each on 16 vCPUs (AMD EPYC).", "LAK ground state, with core levels and field gradients, in VASP (172 atoms): 1,102 s on 16 vCPUs (Intel Xeon).", "HSE06 ground state, with core levels and field gradients, in VASP (172 atoms): 3,327 s on 16 vCPUs (AMD EPYC)."]}